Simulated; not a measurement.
{"formula": "La2ScAg", "space_group": "P4mm", "property": "plasma frequency and Fermi velocity", "method": {"name": "r²SCAN", "program": "The DFT code and BoltzTraP2 26.3.1", "known_error": "In our tests on 28 metals, its plasma frequencies missed the measured ones by 13% in the median and were mostly too high, most of all in the magnets Fe and FeSn, at 1.7 and 2.6 times the measured."}, "notes": ["BoltzTraP2 interpolated the bands from 1512 irreducible k-points. The sums over the Fermi surface are at 300 K, without spin–orbit coupling. The plasma frequency is Drude's, unscreened. All electrons are taken to have one mean free path λ, which isn't calculated. Correlations that make electrons heavier are left out.", "These are the figures of the magnetic order that is given, and can change much with that order.", "The remaining notes are on the crystal's structure and ground state.", "r²SCAN can give a metal moments that are too large, or that the real one lacks, and can choose the wrong order."], "structure": {"cell": {"a": 3.623, "c": 8.787}, "sites": [["La", "1a", 0, 0, 0], ["La", "1b", 0.5, 0.5, 0.3145], ["Sc", "1a", 0, 0, 0.5895], ["Ag", "1b", 0.5, 0.5, 0.751]], "relaxed_in": "r²SCAN", "starting_structure": "a calculated one from the Alexandria database"}, "values": {"plasma_frequency_eV": 2.72, "rms_fermi_velocity_1e5_m_per_s": 3.03, "resistivity_times_mean_free_path_1e-16_ohm_m2": 21.5, "lowest_plasma_frequency_eV": 1.02, "highest_plasma_frequency_eV": 3.26, "resistivity_times_mean_free_path_along_best_axis_1e-16_ohm_m2": 15.3, "resistivity_times_mean_free_path_along_worst_axis_1e-16_ohm_m2": 120}, "ground_state": {"method": "r²SCAN", "program": "dft", "energy_above_hull_meV_per_atom": 38, "magnetic_order": "antiferromagnetic"}, "notes_on_the_results": {"notes": ["The plasma frequency is 3.26 eV in the ab plane and 1.02 along c, with a root mean square of 2.72. On their own k-mesh, these sums have 0.89 states per eV and atom at the Fermi level.", "The resistivity times λ is 15.3 × 10⁻¹⁶ Ω m² in the ab plane and 120 along c, with a harmonic mean of 21.5."]}, "run_times": {"this_property": ["r²SCAN single point with band energies, 10 runs (8 atoms, 972 k-points, spin-polarised): from 50 s (bands at 45 k-points) to 2.1 min (bands at 756 k-points) on 16 vCPUs (AMD EPYC), summing to 15 min.", "BoltzTraP2, band interpolation and Boltzmann transport, 5 runs (8 atoms, 16 bands): from 5 s (45 irreducible k-points) to 24 s (1,512 irreducible k-points) on 4 vCPUs (AMD EPYC), summing to 52 s.", "Together these used 4.0 vCPU-hours."]}}